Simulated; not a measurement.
{"formula": "LuPtGa", "space_group": "Pnma", "property": "orbital make-up of the electronic states", "method": {"name": "r²SCAN, with Löwdin's projections of the states", "program": "our DFT code", "known_error": "In our tests on 61 crystals, our DFT code and VASP agreed within 0.05 eV on a centre and 1 point on a share nine times in ten, but another choice of orbitals often changes a share by 10 to 60% of itself, and typically moves a centre by 0.1 eV, or by 0.3 for an early metal's d and 0.7 for a metal's p."}, "notes": ["Our DFT code projects the states on free atoms' orbitals, made orthogonal by Löwdin's method, and our own script averages over energy, so counts and shares are approximate.", "A shell's centre is the mean energy of the middle 80% of its filled states, over all its element's atoms, and its marks are the means around their 10% and 90% points. Its count includes its share of the bonds, so a formally empty shell has one too.", "Energies are from the Fermi level, and states are counted down to −12 eV, or −17 for Lu 5d, Ga 4s and Ga 4p. A shell may have gaps between its marks, so its centre is a mean and needn't be a level. Weight in a distant band can pull a mark far out, and the centre too.", "Densities of states are of both spins, and are converged to about 5%, except beside narrow peaks and in dips. Those at the Fermi level are averaged over about 0.1 eV, so beside a steep edge they take in its tail.", "The rest of the states lies in shells that aren't named, such as most elements' outer s, or in no orbital, as between the atoms. Most metals' empty p shells aren't projected on, so their neighbours' counts and shares take in part of that weight.", "The d shell of Lu is wide enough to take in part of the neighbours' states, so its weight in the filled states and at the Fermi level can be too high.", "r²SCAN puts Lu's filled 4f levels too high, so their centre is too shallow.", "These states are calculated without spin–orbit coupling, which would split Lu 4f and Pt 5d."], "caution": "The crystal's structure or ground state is in some doubt; see the notes after the results.", "structure": {"cell": {"a": 6.717, "b": 4.372, "c": 7.577}, "sites": [["Lu", "4c", 0.0124, 0.25, 0.2006], ["Pt", "4c", 0.2745, 0.25, 0.9032], ["Ga", "4c", 0.176, 0.25, 0.5761]], "relaxed_in": "r²SCAN", "starting_structure": "a calculated one from the Materials Project"}, "values": {"filled_shells": {"Lu 5d": {"electrons_per_atom": 2.1, "centre_eV": -3.14, "lower_mark_eV": -7.2, "upper_mark_eV": -0.4}, "Lu 4f": {"electrons_per_atom": 14.0, "centre_eV": -5.04, "lower_mark_eV": -5.1, "upper_mark_eV": -5.0}, "Pt 5d": {"electrons_per_atom": 8.9, "centre_eV": -3.82, "lower_mark_eV": -5.2, "upper_mark_eV": -2.5}, "Ga 4s": {"electrons_per_atom": 1.1, "centre_eV": -7.01, "lower_mark_eV": -9.1, "upper_mark_eV": -2.0}, "Ga 4p": {"electrons_per_atom": 2.4, "centre_eV": -3.19, "lower_mark_eV": -6.3, "upper_mark_eV": -0.5}}, "states_at_the_fermi_level_per_eV_per_atom": 0.44, "mean_states_per_eV_per_atom_in_ranges_from_the_fermi_level": {"−1.5 to 0 eV": 0.48, "−0.3 to 0 eV": 0.44, "0 to 0.3 eV": 0.46, "0 to 1.5 eV": 0.41}, "shares_at_the_fermi_level_percent": {"Lu 5d": 37, "Ga 4p": 34, "Pt 5d": 15, "Ga 4s": 3, "the rest": 10}, "states_at_the_fermi_level_per_eV_per_atom_of_its_element": {"Lu 5d": 0.5, "Lu 4f": 0.003, "Pt 5d": 0.2, "Ga 4s": 0.041, "Ga 4p": 0.46}}, "ground_state": {"method": "r²SCAN", "program": "our DFT code", "energy_above_hull_meV_per_atom": 0, "magnetic_order": "none"}, "notes_on_the_results": {"notes": ["Within 1.5 eV of the Fermi level the density of states, per eV and atom and averaged over about 0.1 eV, is highest (0.58) at −0.75 eV. It stays above half of that from −1.53 to +1.48 eV, which reaches beyond those 1.5 eV. Within 1.5 eV of the Fermi level it is lowest (0.29) at the upper end of that range.", "The remaining notes are on the crystal's structure and ground state.", "Learned potentials relaxed some other structures of this formula and put them higher, and DFT didn't calculate them, so one may still be lower."]}, "run_times": {"this_property": ["Our DFT code, r²SCAN single point with density of states (12 atoms, 240 k-points, 1,350-point k-mesh for the density of states): 61 s on 16 vCPUs (AMD EPYC)."]}}